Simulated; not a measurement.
{"material": "amorphous SiO₂/largely crystalline HfO₂ with an oxide layer of 50% Sc and 50% Y", "family": "dipole layers between amorphous silica and largely crystalline hafnia", "design": {"dopant": "Y", "codopant": "Sc", "share": 50}, "added_cations_1e14_per_cm2": {"Sc": 3.63, "Y": 3.63}, "method": "Learned potentials made this structure. NEP89 quenched the two films, and PET-MAD relaxed them, and then, with every mass set to 25 u, melted the middle of the stack at 5000 K, held it at 3200 K for 4.5 ps, cooled it to 1400 K in 9 ps and then to 100 K, and relaxed it. r²SCAN at 500 eV (PAW, Γ point, dipole correction) then relaxed it for up to 12 steps, towards 0.12 eV/Å. Atoms tagged 0 stayed where the potentials put them, and those tagged 2 moved as one body. The undoped stacks' and crystalline oxides' values were calculated beforehand in the DFT code, with the same PAW files. A threshold shift is the vacuum step of a blank, which is the same stack with a layer of HfO₂, less this stack's.", "check_against_measurements": "This method missed its check: for six elements, differences between mean shifts were 0.32 V off, where 0.25 was allowed and predicting no change gives 0.44. That supports a large change's direction, and not its size. The other quantities are unchecked. Measured with Sc alone, in other stacks: −0.05 V for a whole film of its oxide, with fixed charge taken out (Adachi et al., ECS Transactions 11(4), 157, 2007). Measured with Y alone, in other stacks: −0.14 V for 0.1 nm of its oxide, and −0.22 V for 0.7 nm (Zheng et al., IEEE Transactions on Electron Devices, 2022).", "limits": "There is no silicon channel, gate metal or fixed charge, and the layer was put at the interface by hand. The potentials have no explicit long-range electrostatics. PET-MAD's energies favour large dipoles more than r²SCAN's do, so it probably exaggerates differences between layers. The slab's free faces can set its gap. The melt's height is fixed by an assumed volume for each oxide, which the added thickness mostly repeats.", "note": "This is one small glass. Its step scatters from glass to glass by 0.6 to 1.2 V, depending on the layer, so only the mean of many is a prediction. A state's shares are as the DFT code divides it among the atoms, and another division would give other shares.", "zero_of_the_shifts": "The blank only adds HfO₂ to HfO₂, which should shift nothing, yet its vacuum step lies 0.26 ± 0.05 V from that of the stack with no layer, for an unknown cause. So the zero of these shifts is unsure by about that much, and those from the blank were mostly more negative than the measured ones.", "threshold_shift_of_all_cells_V": {"mean": -0.287, "standard_error": 0.081, "cells": 128, "mean_from_the_stack_with_no_layer": -0.023}, "r2SCAN": {"vacuum_step_hafnia_less_silica_eV": -1.081, "slab_gap_eV": 4.408, "highest_filled_state_shares": {"Si": 0.0, "O": 0.95, "Hf": 0.05, "Y": 0.0, "Sc": 0.0}, "lowest_empty_state_shares": {"Si": 0.0, "O": 0.37, "Hf": 0.34, "Y": 0.04, "Sc": 0.25}, "threshold_shift_V": -0.323, "largest_force_left_eV_per_angstrom": 0.108, "dopants": {"Sc": {"effective_coordination_number": 5.09, "oxygen_bond_angstrom": 2.091, "share_of_its_oxygens_on_Si": 0.42, "share_of_its_oxygens_on_Hf": 0.74}, "Y": {"effective_coordination_number": 5.49, "oxygen_bond_angstrom": 2.257, "share_of_its_oxygens_on_Si": 0.17, "share_of_its_oxygens_on_Hf": 0.89}}, "Si_O_Si_bridges": 43, "oxygens_on_one_Si": 10, "O_O_bonds": 0}, "structure_from_the_learned_potentials": {"cell_angstrom": [10.5, 10.5, 29.0], "elements": "Si O Si O O Si Si O Si O O O O Si O Si O O O O Si O Si O O Si Si Si O O O O Si O O Si O O O Si O O O Si O Si O O O O O O O Si Si O O O O O O O Si Si Si O Si O O Si O O O Hf O O O Hf Hf O Hf O O O O O O O O O O Hf O O O Hf O O O Hf O O O O O Hf O O O Hf O Hf O Hf Hf O Hf O O O O O Hf Hf O Hf Hf O O O Hf O Hf Hf O O Hf O O O Hf O Hf Hf Y Sc O O O O Y O O Sc Sc O O O O Y Y O O Sc", "tags": "00001100011011111111101000011110101011010100110101001100111000000000110012211121221212212221111111212211222122122122121112221111221221122122211111111111111111111111", "positions_angstrom": [[4.75, 7.036, 8.709], [2.42, 5.132, 5.963], [0.911, 1.338, 6.228], [9.968, 1.146, 5.459], [4.663, 7.791, 10.218], [7.203, 5.496, 9.369], [4.015, 5.354, 6.341], [6.361, 6.863, 8.919], [9.177, 10.267, 5.892], [1.122, 9.117, 9.831], [5.138, 9.329, 12.222], [8.077, 5.046, 8.062], [2.549, 3.075, 12.66], [3.846, 1.596, 10.597], [6.199, 4.365, 10.117], [1.66, 9.848, 11.23], [1.698, 4.706, 10.669], [9.487, 7.656, 11.989], [4.483, 0.762, 9.374], [2.392, 6.809, 9.079], [1.561, 5.317, 9.192], [4.184, 5.686, 7.95], [4.18, 5.288, 13.699], [8.884, 2.545, 8.174], [4.571, 6.675, 5.553], [6.017, 2.934, 6.316], [1.333, 4.062, 6.557], [5.908, 8.42, 11.109], [2.72, 5.638, 13.0], [6.761, 7.314, 11.958], [2.582, 0.685, 11.016], [9.097, 10.41, 7.532], [9.756, 5.214, 13.916], [2.568, 8.235, 5.572], [3.84, 3.202, 10.211], [8.727, 3.839, 7.201], [0.403, 10.221, 12.179], [6.971, 1.369, 9.84], [7.56, 3.459, 6.111], [8.253, 6.649, 11.896], [10.188, 4.301, 6.563], [7.094, 9.38, 10.422], [1.618, 2.688, 5.722], [0.97, 7.788, 8.925], [0.173, 6.295, 9.107], [7.887, 0.304, 10.66], [4.386, 8.223, 7.649], [7.846, 0.613, 12.288], [6.209, 0.022, 7.568], [9.365, 0.616, 9.951], [0.701, 8.116, 7.39], [10.209, 9.089, 5.372], [9.531, 4.211, 15.128], [1.815, 4.445, 12.28], [6.171, 10.5, 5.938], [0.667, 1.459, 7.828], [8.284, 5.834, 10.502], [5.092, 1.962, 11.723], [4.811, 6.715, 14.199], [5.818, 1.536, 5.476], [7.659, 10.104, 5.362], [1.819, 3.884, 8.078], [4.148, 8.184, 6.026], [5.887, 1.155, 8.678], [1.2, 8.951, 6.086], [4.926, 4.071, 5.923], [9.696, 1.158, 8.418], [5.078, 9.391, 5.437], [0.288, 4.56, 12.831], [5.13, 3.667, 11.142], [1.77, 10.483, 6.098], [5.759, 2.565, 7.887], [1.345, 6.947, 17.513], [4.26, 2.569, 23.214], [0.259, 9.573, 21.625], [9.703, 7.547, 19.486], [1.349, 0.736, 19.987], [0.382, 9.445, 19.522], [6.926, 7.819, 22.111], [6.107, 1.92, 17.518], [4.262, 6.068, 23.213], [3.116, 0.82, 23.636], [4.272, 8.492, 16.345], [5.558, 7.818, 23.583], [1.695, 7.905, 19.938], [0.262, 6.071, 21.625], [5.51, 9.572, 21.627], [1.888, 8.206, 14.802], [0.307, 4.319, 23.58], [8.036, 2.569, 21.822], [8.038, 6.07, 21.82], [5.554, 6.123, 19.283], [9.166, 1.538, 15.8], [9.204, 9.831, 18.54], [8.76, 7.728, 16.506], [5.894, 0.415, 13.318], [4.192, 5.41, 18.032], [6.419, 0.762, 20.006], [8.366, 4.32, 23.633], [0.623, 6.059, 19.338], [5.507, 2.571, 21.627], [3.118, 7.82, 23.635], [1.474, 4.35, 20.032], [9.802, 4.742, 18.732], [0.256, 2.568, 21.623], [9.511, 2.568, 23.21], [3.115, 4.32, 23.638], [10.058, 9.302, 14.658], [5.557, 4.318, 23.583], [9.514, 9.569, 23.214], [8.563, 2.286, 19.191], [9.511, 6.068, 23.21], [0.31, 0.821, 23.582], [0.226, 7.873, 15.963], [1.674, 4.32, 22.11], [2.788, 9.57, 21.823], [2.977, 8.224, 17.863], [5.51, 6.069, 21.626], [4.306, 7.804, 19.322], [6.789, 7.869, 19.991], [3.781, 2.688, 18.782], [8.368, 0.822, 23.638], [4.262, 9.57, 23.212], [6.924, 0.82, 22.112], [3.779, 0.029, 14.078], [5.504, 9.503, 19.508], [8.143, 8.038, 18.361], [1.485, 9.624, 17.753], [2.785, 2.57, 21.825], [2.789, 6.069, 21.823], [3.516, 3.874, 16.933], [5.558, 0.821, 23.585], [1.674, 0.819, 22.108], [0.229, 2.892, 16.009], [3.224, 1.81, 16.39], [8.036, 9.57, 21.829], [1.676, 7.82, 22.109], [3.957, 10.245, 18.422], [8.367, 7.817, 23.637], [0.309, 7.821, 23.581], [6.924, 4.32, 22.109], [6.415, 4.354, 19.872], [5.693, 2.55, 19.366], [10.336, 2.99, 19.501], [4.98, 0.341, 16.308], [2.421, 1.143, 18.278], [8.355, 5.61, 13.174], [0.584, 2.086, 17.883], [4.016, 4.234, 14.951], [2.32, 8.65, 12.123], [8.128, 0.989, 17.605], [10.441, 6.585, 14.47], [6.648, 9.509, 17.787], [3.179, 2.012, 14.262], [0.464, 8.275, 13.123], [1.686, 4.199, 16.626], [6.656, 6.669, 17.71], [1.059, 1.859, 14.574], [6.406, 9.713, 14.837], [9.767, 0.708, 13.831], [6.253, 7.677, 15.731], [5.395, 1.802, 14.566], [5.04, 4.577, 12.465], [3.534, 8.556, 13.793]]}, "structure_after_r2SCAN": {"cell_angstrom": [10.5, 10.5, 29.0], "elements": "Si O Si O O Si Si O Si O O O O Si O Si O O O O Si O Si O O Si Si Si O O O O Si O O Si O O O Si O O O Si O Si O O O O O O O Si Si O O O O O O O Si Si Si O Si O O Si O O O Hf O O O Hf Hf O Hf O O O O O O O O O O Hf O O O Hf O O O Hf O O O O O Hf O O O Hf O Hf O Hf Hf O Hf O O O O O Hf Hf O Hf Hf O O O Hf O Hf Hf O O Hf O O O Hf O Hf Hf Y Sc O O O O Y O O Sc Sc O O O O Y Y O O Sc", "tags": "00001100011011111111101000011110101011010100110101001100111000000000110012211121221212212221111111212211222122122122121112221111221221122122211111111111111111111111", "positions_angstrom": [[4.75, 7.036, 8.709], [2.42, 5.132, 5.963], [0.911, 1.338, 6.228], [9.968, 1.146, 5.459], [4.637, 7.791, 10.198], [7.189, 5.496, 9.347], [4.015, 5.354, 6.341], [6.361, 6.863, 8.919], [9.177, 10.267, 5.892], [1.108, 9.136, 9.79], [5.079, 9.426, 12.12], [8.077, 5.046, 8.062], [2.415, 3.135, 12.506], [3.769, 1.658, 10.482], [6.155, 4.366, 10.016], [1.626, 9.893, 11.176], [1.494, 4.674, 10.609], [9.462, 7.717, 11.87], [4.459, 0.774, 9.327], [2.366, 6.784, 9.099], [1.492, 5.317, 9.153], [4.184, 5.686, 7.95], [4.044, 5.383, 13.494], [8.884, 2.545, 8.174], [4.571, 6.675, 5.553], [6.017, 2.934, 6.316], [1.333, 4.062, 6.557], [5.863, 8.483, 11.061], [2.564, 5.72, 12.852], [6.733, 7.42, 11.937], [2.528, 0.734, 10.922], [9.097, 10.41, 7.532], [9.668, 5.391, 13.917], [2.568, 8.235, 5.572], [3.744, 3.251, 10.062], [8.727, 3.839, 7.201], [0.359, 10.299, 12.079], [6.967, 1.398, 9.823], [7.56, 3.459, 6.111], [8.209, 6.73, 11.849], [10.188, 4.301, 6.563], [7.058, 9.403, 10.335], [1.618, 2.688, 5.722], [0.97, 7.788, 8.925], [0.127, 6.319, 9.058], [7.87, 0.306, 10.606], [4.386, 8.223, 7.649], [7.788, 0.656, 12.21], [6.209, 0.022, 7.568], [9.354, 0.619, 9.938], [0.701, 8.116, 7.39], [10.209, 9.089, 5.372], [9.388, 4.446, 15.163], [1.647, 4.503, 12.21], [6.171, 10.5, 5.938], [0.667, 1.459, 7.828], [8.227, 5.818, 10.521], [5.016, 2.058, 11.594], [4.689, 6.792, 13.991], [5.818, 1.536, 5.476], [7.659, 10.104, 5.362], [1.819, 3.884, 8.078], [4.148, 8.184, 6.026], [5.887, 1.155, 8.678], [1.2, 8.951, 6.086], [4.926, 4.071, 5.923], [9.696, 1.158, 8.418], [5.078, 9.391, 5.437], [0.154, 4.636, 12.848], [5.03, 3.722, 10.994], [1.77, 10.483, 6.098], [5.759, 2.565, 7.887], [1.24, 6.954, 17.269], [3.958, 2.735, 22.925], [-0.043, 9.739, 21.337], [9.495, 7.717, 19.068], [1.193, 0.804, 19.7], [0.144, 9.598, 19.232], [6.623, 7.985, 21.823], [5.88, 2.096, 17.191], [3.96, 6.234, 22.924], [2.814, 0.986, 23.347], [4.197, 8.617, 15.979], [5.256, 7.984, 23.295], [1.408, 8.05, 19.693], [-0.041, 6.237, 21.337], [5.208, 9.738, 21.339], [1.794, 8.366, 14.852], [0.004, 4.485, 23.292], [7.733, 2.735, 21.534], [7.736, 6.236, 21.532], [5.347, 6.293, 18.988], [9.003, 1.712, 15.538], [8.886, 10.088, 18.419], [8.503, 8.025, 16.257], [5.804, 0.546, 13.171], [4.11, 5.484, 17.718], [6.136, 0.896, 19.726], [8.064, 4.486, 23.345], [0.431, 6.216, 19.043], [5.205, 2.737, 21.338], [2.816, 7.986, 23.346], [1.155, 4.46, 19.737], [9.494, 4.972, 18.469], [-0.046, 2.734, 21.334], [9.209, 2.734, 22.922], [2.813, 4.486, 23.35], [9.955, 9.457, 14.492], [5.255, 4.484, 23.294], [9.212, 9.734, 22.925], [8.07, 2.582, 18.84], [9.208, 6.234, 22.922], [0.007, 0.986, 23.294], [0.025, 8.16, 15.93], [1.372, 4.486, 21.821], [2.486, 9.736, 21.535], [2.774, 8.358, 17.388], [5.208, 6.235, 21.337], [4.035, 7.925, 18.897], [6.488, 8.07, 19.708], [3.693, 2.824, 18.577], [8.066, 0.987, 23.349], [3.96, 9.736, 22.924], [6.622, 0.986, 21.824], [3.675, 0.133, 13.926], [5.156, 9.663, 19.23], [7.865, 8.288, 18.127], [1.041, 9.554, 17.344], [2.483, 2.736, 21.536], [2.486, 6.234, 21.535], [3.455, 3.941, 16.682], [5.256, 0.987, 23.296], [1.372, 0.985, 21.82], [0.081, 3.03, 15.853], [3.034, 1.899, 16.192], [7.734, 9.736, 21.541], [1.374, 7.986, 21.821], [3.579, 10.332, 18.083], [8.065, 7.983, 23.349], [0.006, 7.987, 23.293], [6.622, 4.486, 21.821], [6.246, 4.583, 19.639], [5.694, 2.735, 19.07], [9.9, 3.236, 19.253], [4.804, 0.444, 16.084], [2.272, 1.461, 18.123], [8.261, 5.77, 13.181], [0.236, 2.241, 17.748], [3.883, 4.312, 14.716], [2.256, 8.708, 12.099], [7.893, 1.154, 17.272], [10.36, 6.768, 14.411], [6.347, 9.734, 17.56], [3.026, 2.085, 14.085], [0.394, 8.353, 13.067], [1.6, 4.232, 16.506], [6.471, 6.866, 17.432], [0.926, 2.012, 14.414], [6.358, 9.878, 14.68], [9.685, 0.85, 13.639], [6.239, 7.779, 15.408], [5.246, 1.927, 14.384], [4.897, 4.693, 12.261], [3.445, 8.645, 13.8]]}, "run_times": ["melt and quench of 2 cells with the learned potential PET-MAD, 64 runs (164 atoms): 2,066 to 5,312 s each on 4 vCPUs (AMD EPYC, Intel Xeon).", "r²SCAN relaxation, 128 runs (164 atoms): 88 to 698 s each on 16 vCPUs (AMD EPYC, Intel Xeon).", "HSE06 single point, 4 runs (164 atoms): 453 to 908 s each on 16 vCPUs (AMD EPYC, Intel Xeon)."]}